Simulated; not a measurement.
{"formula": "Ba3PaO6", "space_group": "R-3", "property": "electric field gradients and quadrupole couplings", "method": {"name": "r²SCAN", "program": "dft", "known_error": "In our tests on 74 crystals, none a known magnet or with a U, 83 quadrupole couplings lay typically 10% from the measured ones, but small ones can be far off, and in four salts with nearly degenerate d orbitals Fe's Mössbauer splittings were mostly 1.6 to 3 times too large."}, "notes": ["The gradients are for atoms at rest. Vzz is the tensor's principal value of largest size. A coupling is the size of eQVzz/h, for the isotope's tabulated quadrupole moment Q (Stone, IAEA, INDC(NDS)-0833, 2021). A site's number counts its element's sites in the structure's order.", "Spin–orbit coupling is left out, which can move the gradients at and beside Pa. In our tests it moved some heavy elements' by next to nothing, and Bi's in Bi₂Se₃ by over half.", "The gradients are those of the magnetic state, whose order, uneven filling of the orbitals or slight distortion can give a site a gradient or an asymmetry that the structure's symmetry forbids. Where it makes a site's atoms differ, the largest is given. An NQR line leaves out the hyperfine field of that order, which would split it.", "The remaining notes are on the crystal's structure and ground state.", "Few compounds of Pa have been made, so a missing competing phase is likelier than usual.", "The ground state's two gaps alone don't show whether spin–orbit coupling has inverted the bands.", "Without a U, r²SCAN can turn an insulating oxide or halide with moments into a metal.", "r²SCAN can give a metal moments that are too large, or that the real one lacks, and can choose the wrong order."], "caution": "Some of these results are doubtful; see the notes after them.", "values": {"sites": {"Ba": {"Vzz_1e21_V_per_m2": -5.54, "asymmetry": 0.49, "isotope": "137Ba", "quadrupole_coupling_size_MHz": 31.6, "highest_NQR_line_MHz": 16.4}, "Pa1": {"Vzz_1e21_V_per_m2": null}, "Pa2": {"Vzz_1e21_V_per_m2": null}, "O1": {"Vzz_1e21_V_per_m2": 3.13, "asymmetry": 0.12, "Vzz_axis": "at 15° to its shortest bond (to Pa)", "isotope": "17O", "quadrupole_coupling_size_MHz": 1.94, "highest_NQR_line_MHz": 0.579}, "O2": {"Vzz_1e21_V_per_m2": 3.09, "asymmetry": 0.06, "Vzz_axis": "towards a neighbouring Pa", "isotope": "17O", "quadrupole_coupling_size_MHz": 1.91, "highest_NQR_line_MHz": 0.574}}}, "structure": {"cell": {"a": 10.623, "c": 12.664}, "sites": [["Ba", "18f", 0.034, 0.2667, 0.215], ["Pa", "3a", 0, 0, 0], ["Pa", "3b", 0, 0, 0.5], ["O", "18f", 0.0237, 0.1678, 0.8927], ["O", "18f", 0.0269, 0.1868, 0.4123]], "relaxed_in": "r²SCAN", "starting_structure": "a calculated one from the Alexandria database"}, "ground_state": {"method": "r²SCAN", "program": "dft", "energy_above_hull_meV_per_atom": 74, "magnetic_order": "ferromagnetic", "kind_of_order_is_decided_in_this_method": false}, "notes_on_the_results": {"notes": ["In 10²¹ V/m², Vzz comes out as +75.4 (asymmetry 0.00) at Pa1 and −8.47 (asymmetry 0.00) at Pa2. That isn't given as a value, since the f shell may be partly filled, and this calculation can't be relied on for which of its orbitals are filled.", "By Löwdin's projections, O1's p orbital along the axis of Vzz holds 1.52 electrons, and the two across it 1.66 each on average; O2's p orbital along the axis of Vzz holds 1.53 electrons, and the two across it 1.65 each on average. These counts move charge from anions to cations, so they compare only between sites with like neighbours, and to about 0.03 electron. In our tests an imbalance of under 0.2 electron followed the gradient poorly.", "At Ba, a coarser mesh of k-points may change the gradient by up to a quarter, or by 0.04 × 10²¹ V/m² where it is small.", "The remaining notes are on the crystal's structure and ground state.", "The magnetic order is undecided, since a rougher run with opposed spins, which are slight within the atomic spheres, ended near or below parallel spins and wasn't followed up."]}, "run_times": {"this_property": ["r²SCAN single point with electric field gradients, 2 runs (20 atoms, spin-polarised): 58 s (250 k-points) and 2.1 min (432 k-points) on 16 vCPUs (Intel Xeon).", "r²SCAN single point (20 atoms, 250 k-points, spin-polarised): 1.7 min on 16 vCPUs (Intel Xeon).", "Together these used 77 vCPU-minutes."]}}